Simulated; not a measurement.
{"material": "amorphous La₀.₆Al₀.₄O₁.₅ on Ge", "family": "amorphous insulators on silicon, germanium and other cubic channels", "design": {"channel": "Ge", "host": "La", "guest": "Al", "share": 0.4, "nitrogen": 0}, "what": "one cell of amorphous La₀.₆Al₀.₄O₁.₅", "formula": "Al16La24O60", "method": "Quenched from the melt with the learned potential PET-MAD, which also gave the vibrations, and relaxed with its cell in r²SCAN (our DFT code). The gap with vibrations is from one snapshot, so its difference from the gap at rest is noisy. A gap is at Γ. It passes over one filled level for every 20 anions, and up to as many empty ones that are spread over fewer than ten atoms. The optical permittivity is from r²SCAN in VASP.", "check_against_measurements": {"summary": "This method failed its check, against internal photoemission from one group on 12 channels and photoemission from seven groups on silicon. Between channels, a change in the insulator's conduction edge over the channel's valence edge was 0.68 eV off (root mean square), where 0.5 was allowed and predicting no change gives 0.70. A change of insulator was 0.69 eV off for electrons, against 0.64, and 0.87 for holes, against 0.92. Without silica, both were about twice as far off as predicting no change. Against internal photoemission, the conduction edges of insulators other than silica lay 0.5 eV too low on silicon, on average, and 0.5 eV too high on germanium. Barriers for holes were 0.7 eV too high on average, and Al₂O₃'s and HfO₂'s on silicon 0.9 to 2.3 eV too high. Nine of the alloy channels weren't compared, SiGe among them. The channel's gap, which the barrier for electrons subtracts, is unchecked, as are the density, the permittivity and the bonds.", "properties": {}}, "caveats": ["By our own rule, a cell is partly crystallised if its cations' strongest Bragg peak is over half a perfect crystal's. Glassy ones have 0.15 to 0.4 of it, and some lie between.", "The hybrid's gaps of these glasses can miss those of real films by about 2 eV either way. Silica's is 9.9 eV against a measured 8.9 (Afanas'ev and Stesmans, 2000)."], "quench_ps": 13.8, "partly_crystallised": false, "density_g_cm3": 5.019, "optical_permittivity_zz": 3.531, "gap_ev": {"r2scan": 4.129, "hse06": 5.133, "dielectric_dependent_pbe0": 6.164, "dielectric_dependent_pbe0_with_vibrations": 5.976}, "cations": {"Al": {"anions_around": 4.062, "median_bond_angstrom": 1.766}, "La": {"anions_around": 6.667, "median_bond_angstrom": 2.487}}, "largest_force_left_ev_angstrom": 0.016, "structure_from_learned_potential": {"lattice_angstrom": [[11.573, 0.0, 0.0], [0.0, 11.573, 0.0], [0.0, 0.0, 11.573]], "sites_fractional": [["Al", 0.6236, 0.5773, 0.2781], ["Al", 0.0471, 0.0564, 0.557], ["Al", 0.0936, 0.3105, 0.1484], ["La", 0.2024, 0.6752, 0.1129], ["La", 0.0624, 0.0152, 0.8519], ["O", 0.9623, 0.992, 0.67], ["O", 0.1423, 0.7879, 0.6251], ["Al", 0.4366, 0.493, 0.7106], ["O", 0.6257, 0.4262, 0.8721], ["O", 0.0981, 0.4318, 0.5151], ["O", 0.3139, 0.1713, 0.9237], ["O", 0.7269, 0.943, 0.7215], ["O", 0.3756, 0.896, 0.6167], ["Al", 0.739, 0.3585, 0.8016], ["O", 0.9662, 0.5965, 0.7936], ["O", 0.8917, 0.0318, 0.9729], ["O", 0.2821, 0.4475, 0.3805], ["O", 0.9318, 0.746, 0.489], ["La", 0.6978, 0.9784, 0.9146], ["O", 0.4813, 0.8427, 0.127], ["La", 0.372, 0.9449, 0.9778], ["O", 0.7318, 0.8066, 0.0146], ["Al", 0.2244, 0.438, 0.6061], ["O", 0.0295, 0.2259, 0.8296], ["La", 0.8918, 0.5085, 0.2097], ["O", 0.7754, 0.9954, 0.4631], ["La", 0.4653, 0.4771, 0.0236], ["La", 0.793, 0.1121, 0.639], ["O", 0.0158, 0.6773, 0.2234], ["O", 0.9919, 0.8298, 0.8717], ["O", 0.6198, 0.4753, 0.1677], ["O", 0.1584, 0.8779, 0.1011], ["O", 0.3324, 0.6854, 0.9296], ["La", 0.1157, 0.7865, 0.42], ["O", 0.1443, 0.44, 0.7357], ["La", 0.3569, 0.0704, 0.5163], ["La", 0.454, 0.8236, 0.3334], ["La", 0.7375, 0.6102, 0.882], ["O", 0.3423, 0.0746, 0.1444], ["O", 0.5293, 0.9843, 0.4452], ["La", 0.7923, 0.8073, 0.3699], ["O", 0.2805, 0.6948, 0.3275], ["O", 0.1259, 0.5572, 0.9595], ["O", 0.5313, 0.412, 0.6144], ["O", 0.8631, 0.4121, 0.8745], ["Al", 0.2371, 0.8982, 0.6748], ["Al", 0.6051, 0.764, 0.0892], ["La", 0.9388, 0.8206, 0.0702], ["O", 0.2369, 0.3036, 0.1028], ["O", 0.5066, 0.1635, 0.6443], ["La", 0.1758, 0.0299, 0.2362], ["O", 0.2331, 0.8996, 0.8246], ["O", 0.4967, 0.5789, 0.3602], ["Al", 0.3543, 0.5624, 0.3139], ["O", 0.216, 0.2367, 0.3738], ["O", 0.6747, 0.2059, 0.4851], ["O", 0.6817, 0.0953, 0.2702], ["O", 0.8099, 0.2921, 0.1836], ["O", 0.5191, 0.8456, 0.8526], ["La", 0.1757, 0.6537, 0.7893], ["La", 0.8815, 0.2315, 0.9969], ["La", 0.9136, 0.7867, 0.6893], ["O", 0.0156, 0.3839, 0.0376], ["O", 0.7725, 0.3901, 0.6569], ["O", 0.4741, 0.2661, 0.4108], ["O", 0.6232, 0.7484, 0.479], ["Al", 0.6497, 0.0673, 0.4144], ["La", 0.6165, 0.2796, 0.2306], ["La", 0.9732, 0.3614, 0.6677], ["La", 0.8884, 0.1092, 0.3046], ["O", 0.7487, 0.5476, 0.362], ["O", 0.3059, 0.3133, 0.5776], ["O", 0.968, 0.1883, 0.5454], ["O", 0.6518, 0.7171, 0.2255], ["O", 0.3844, 0.4106, 0.8317], ["O", 0.4803, 0.2807, 0.0755], ["O", 0.8939, 0.9269, 0.2356], ["O", 0.0548, 0.3957, 0.2679], ["O", 0.7359, 0.6848, 0.6969], ["Al", 0.3491, 0.204, 0.0722], ["Al", 0.3364, 0.3149, 0.4297], ["Al", 0.5497, 0.2731, 0.5482], ["La", 0.5008, 0.2274, 0.837], ["O", 0.0346, 0.1712, 0.1586], ["O", 0.7295, 0.2074, 0.827], ["O", 0.5096, 0.6227, 0.7517], ["O", 0.3151, 0.5532, 0.6388], ["O", 0.5629, 0.6542, 0.9884], ["O", 0.8835, 0.5967, 0.027], ["Al", 0.9767, 0.5155, 0.9328], ["Al", 0.4702, 0.7056, 0.8738], ["O", 0.5301, 0.0683, 0.9436], ["Al", 0.1413, 0.3734, 0.3843], ["La", 0.673, 0.5579, 0.5543], ["La", 0.5702, 0.8411, 0.6462], ["La", 0.1914, 0.3346, 0.8944], ["O", 0.2902, 0.9341, 0.3738], ["O", 0.1835, 0.0362, 0.6262], ["O", 0.051, 0.9947, 0.4179], ["O", 0.3464, 0.5441, 0.1645]]}, "structure_after_r2scan": {"lattice_angstrom": [[11.91, -0.001, 0.155], [-0.001, 11.393, -0.151], [0.155, -0.151, 11.525]], "sites_fractional": [["Al", 0.6176, 0.5842, 0.281], ["Al", 0.0426, 0.054, 0.555], ["Al", 0.0912, 0.311, 0.1525], ["La", 0.2017, 0.6789, 0.1115], ["La", 0.063, 0.0105, 0.8422], ["O", 0.9576, 0.988, 0.6668], ["O", 0.1384, 0.7819, 0.6187], ["Al", 0.4366, 0.4941, 0.7077], ["O", 0.6301, 0.4206, 0.8782], ["O", 0.1073, 0.4314, 0.5223], ["O", 0.3209, 0.1725, 0.9223], ["O", 0.7192, 0.9503, 0.7175], ["O", 0.3698, 0.8968, 0.6069], ["Al", 0.7452, 0.3499, 0.8134], ["O", 0.9735, 0.5767, 0.7921], ["O", 0.8959, 0.0235, 0.9699], ["O", 0.2831, 0.4496, 0.3762], ["O", 0.9241, 0.7338, 0.4877], ["La", 0.6979, 0.9803, 0.912], ["O", 0.4814, 0.8477, 0.124], ["La", 0.3741, 0.9454, 0.9698], ["O", 0.7309, 0.8061, 0.0143], ["Al", 0.2302, 0.4359, 0.6093], ["O", 0.0389, 0.2256, 0.8372], ["La", 0.8943, 0.5084, 0.2176], ["O", 0.7677, 0.9974, 0.4586], ["La", 0.4691, 0.4793, 0.0243], ["La", 0.7919, 0.1187, 0.6337], ["O", 0.0162, 0.6794, 0.2324], ["O", 0.0036, 0.8168, 0.8662], ["O", 0.6138, 0.4795, 0.1677], ["O", 0.1503, 0.8797, 0.1037], ["O", 0.3371, 0.6915, 0.9264], ["La", 0.1009, 0.7808, 0.4093], ["O", 0.1547, 0.4344, 0.7413], ["La", 0.352, 0.0767, 0.5174], ["La", 0.4443, 0.83, 0.3265], ["La", 0.7416, 0.6061, 0.8966], ["O", 0.3399, 0.0712, 0.1382], ["O", 0.5282, 0.9844, 0.4415], ["La", 0.787, 0.8038, 0.3732], ["O", 0.2715, 0.6996, 0.3217], ["O", 0.1232, 0.5639, 0.9624], ["O", 0.5336, 0.4134, 0.6112], ["O", 0.8633, 0.4068, 0.8874], ["Al", 0.233, 0.8939, 0.6631], ["Al", 0.6048, 0.7692, 0.0904], ["La", 0.9397, 0.8243, 0.0679], ["O", 0.2312, 0.2963, 0.1078], ["O", 0.504, 0.1631, 0.6414], ["La", 0.1769, 0.0386, 0.2384], ["O", 0.2329, 0.8967, 0.8149], ["O", 0.4848, 0.5972, 0.3499], ["Al", 0.3483, 0.5679, 0.3077], ["O", 0.2215, 0.2353, 0.3721], ["O", 0.6704, 0.209, 0.4816], ["O", 0.6809, 0.0959, 0.2654], ["O", 0.8109, 0.2961, 0.1858], ["O", 0.5189, 0.8476, 0.847], ["La", 0.1765, 0.6603, 0.7929], ["La", 0.8908, 0.2268, 0.0004], ["La", 0.9175, 0.7763, 0.6871], ["O", 0.0192, 0.3877, 0.0444], ["O", 0.7795, 0.3716, 0.6667], ["O", 0.4752, 0.2663, 0.4047], ["O", 0.6345, 0.7409, 0.4957], ["Al", 0.6459, 0.0685, 0.4096], ["La", 0.6173, 0.281, 0.2258], ["La", 0.9796, 0.3696, 0.6799], ["La", 0.8824, 0.1098, 0.304], ["O", 0.7393, 0.5496, 0.3605], ["O", 0.3128, 0.3127, 0.5714], ["O", 0.9671, 0.1886, 0.5479], ["O", 0.6468, 0.7259, 0.2283], ["O", 0.3905, 0.4116, 0.8312], ["O", 0.4745, 0.283, 0.0814], ["O", 0.8833, 0.9249, 0.2351], ["O", 0.0545, 0.3943, 0.278], ["O", 0.7506, 0.6715, 0.7129], ["Al", 0.3482, 0.2047, 0.0734], ["Al", 0.3402, 0.3176, 0.4216], ["Al", 0.5458, 0.2726, 0.5437], ["La", 0.5047, 0.2288, 0.8362], ["O", 0.0301, 0.1711, 0.1613], ["O", 0.7354, 0.1978, 0.8375], ["O", 0.5147, 0.6212, 0.7456], ["O", 0.317, 0.5538, 0.6433], ["O", 0.5622, 0.6587, 0.9863], ["O", 0.8882, 0.5998, 0.0344], ["Al", 0.9799, 0.5145, 0.9389], ["Al", 0.4745, 0.7051, 0.87], ["O", 0.5316, 0.0697, 0.9416], ["Al", 0.146, 0.3733, 0.3871], ["La", 0.6801, 0.5557, 0.5683], ["La", 0.5623, 0.8563, 0.6416], ["La", 0.1985, 0.3347, 0.8986], ["O", 0.2915, 0.9475, 0.3693], ["O", 0.1757, 0.0335, 0.6216], ["O", 0.0464, 0.9911, 0.4133], ["O", 0.3393, 0.5436, 0.1583]]}, "run_times": ["r²SCAN and HSE06 on the channel's crystal in our DFT code (8 atoms): 44 s on 16 vCPUs (Intel Xeon).", "melt, quench and vibrations of the glass with PET-MAD, 6 runs (100 atoms): 806 to 864 s each on 4 vCPUs (Intel Xeon).", "r²SCAN relaxation of the glass in our DFT code, 6 runs (100 atoms): 93 to 363 s each on 16 vCPUs (AMD EPYC, Intel Xeon).", "levels of the glass in our DFT code, once with HSE06 and twice with dielectric-dependent PBE0, 6 runs (100 atoms): 216 to 385 s each on 16 vCPUs (AMD EPYC).", "melt and quench of the insulator on the channel with PET-MAD, 10 runs (229 atoms): 502 to 1,513 s each on 16 vCPUs (AMD EPYC, Intel Xeon).", "r²SCAN relaxation of the stack in our DFT code, 10 runs (229 atoms): 319 to 1,309 s each on 16 vCPUs (AMD EPYC, Intel Xeon)."]}